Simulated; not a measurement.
{"title": "Solution and diffusion of Ar in amorphous Ru₅₀Ta₅₀", "host": "amorphous Ru₅₀Ta₅₀", "guest": "Ar", "method": "Plane-wave PAW DFT in VASP 6.6.1, as means over periodic cells of 100 to 120 atoms that learned potentials quenched. The learned potential PET-MAD-S 1.6 mapped the guest's sites and hops. r²SCAN chose among them, and relaxed the lowest site and the highest saddle. PBEsol and RPBE are single points on those structures, scaled to their own volumes of the host, and may themselves prefer others. The searches, relaxations and vibrations used 400 eV, the k-point (¼, ¼, ¼), Gaussian smearing of 0.15 eV and, for most elements, cheaper PAW files. The final single points used 500 eV, a shifted 2×2×2 mesh and smearing of 0.1 eV, extrapolated to none, with the files Ar_GW, Ru_pv, Ta_pv. Atoms were moved without spin. r²SCAN's final run was repeated from starting moments for the glass alone, and for another structure if that or a rough test of its own gained over 0.01 eV. The lower counts, and the other methods have no spin. r²SCAN favours moments, so a few μB in a cell needn't mean that the real glass is magnetic. The potential's own forces on the glass alone were subtracted from it, and we added weak springs against the glass's rearrangements, which it puts too low. Sites and tops were ranked by DFT's single points, less the potential's estimate of their further relaxation, and it also chose the steps of DFT's relaxations. The highest saddle was converged on DFT's forces, has a negative curvature along its mode, and was relaxed to both sides. The energies of the other sites and tops are r²SCAN's single points at structures that the potential relaxed, and so are too high, and can lie over the converged saddle. The chain's neighbours and jumps are all the potential's, and its sample of places is spread evenly over the potential's ranking.", "lab_check": "This sort of case hasn't been checked against measurements. For H in metallic glasses, the same calculation mostly gave barriers that were too high, by 30 to 80%, and too low a D.", "known_errors": "Six cells with H, O or F were repeated in r²SCAN in four ways: on a 3×3×3 mesh, at 600 eV with more exact PAW files, relaxed on the final settings, and in a second program (our DFT code). The activation energy of diffusion moved by at most 0.08 eV or 6%, and the solution energy by at most 0.03 eV or 14% for H, and 0.11 eV or 3% for O and F. The search can err by more. A harder map, from another seed, changed neither energy in three cells with H. In six with O or F it left the solution energy alone, and changed the activation energy by −7 to +3%, or once by −13% through a fall of the glass's own. In three with Cl it moved the solution energy by −0.9 to +0.2 eV (up to 70%), and the activation energy by −8 to +39%. Relaxing four more sites in DFT gave a lower total energy in 2 of 12 cells with O or F, by 8 and 24% of the activation energy, perhaps through falls of the glass's own. No other guest had these tests. They came before a further search, with the guest in each host atom's place, which a cell names if it had it. Between the cells of one glass, the activation energy of diffusion has a standard deviation of about 15%. The solution energy's is 0.06 eV for H in alloys and 0.2 eV in nitrides and carbides (of a typical 0.4 eV), 0.2 to 0.3 eV for N, O and F (about 10%), 0.3 to 0.4 eV for B, C and Cl (35 to 50%), and 0.2, 0.45 and 0.7 eV for He, S and Ar (about 20%). Br's is 0.7 eV, as large as its typical value. A smaller difference between two hosts may be chance.", "the_host": {"cells": "3 periodic cells with no surface, chosen from four or five for a low energy and no strong Bragg peak, though so small a cell can be partly ordered or demixed. Learned potentials quenched them from the melt (NEP89, under 1 GPa, at about 9 K/ps; PET-MAD-S 1.6 at about 60 and 70 K/ps). The learned PET-MAD-S 1.6 annealed each briefly and kept whichever of 550 or more local disturbances, swaps of unlike atoms among them, lowered it, and r²SCAN relaxed it to about zero stress, in our DFT code, which also gave its density and modulus. Such a glass can still settle further, and a deposited film can be more porous, less pure or crystalline.", "atoms_in_a_cell": {"Ru": 50, "Ta": 50}, "density_g_cm3": 14.5, "rough_bulk_modulus_GPa": 250.0}, "definitions": "The guest is one added, neutral atom in a cell of fixed size. No atom is taken out, so a slow reaction with the film could end lower. Its solution energy is that of the lowest site found, over the glass and one atom's share of Ar gas, in the same method. The activation energy of permeation is that of the highest saddle on the lowest chain of hops found that repeats without end, in whichever direction is easiest, from the same zero, and can be negative. That of diffusion is the difference of the two. Both are for a dilute guest that has found the lowest site, with no pores, surfaces or other guests, and none of the three includes vibrations. A chain restores the glass once in each period, so any easier way that leaves it changed, as by trading places with its atoms, is missed. Sites at which the potential shows that the glass has had a fall of its own aren't used. Where DFT still finds that the glass's moves at the site or the saddle lower it without the guest, that energy counts from the lower glass. The guest's own damage can hide such a fall, and none is taken out of the total energies of the chain and the other places. Vibrations are the guest's own, harmonic, with the host held, and at the saddle the two highest count. All three can be real there, since the unstable mode also moves the host. A zero-point term is to be added to its energy. D can be off by several orders of magnitude, and by most when cold. It's the chain's mean squared jump times the quantum harmonic rate from the lowest site over the highest saddle, with no tunnelling, no other sites filled and no other saddles. Its mean over the cells is geometric. A partial volume comes from the rise in pressure and the host's rough bulk modulus, and so does the estimated change at a relaxed volume, which isn't included in any value. Neighbours are at most 15% farther than the nearest atom, or 28% once each distance is divided by the sum of the two covalent radii. atoms_near gives the x, y and z from the guest, in Å, of the atoms within 3.4 Å. Charges are Bader's.", "means_over_the_cells": {"solution_energy_eV": {"r²SCAN": 6.31, "PBEsol": 6.02, "RPBE": 6.48}, "activation_energy_of_permeation_eV": {"r²SCAN": 9.06, "PBEsol": 8.59, "RPBE": 9.04}, "activation_energy_of_diffusion_eV": {"r²SCAN": 2.74, "PBEsol": 2.57, "RPBE": 2.56}, "zero-point_terms_eV": {"r²SCAN": {"solution_energy": 0.04, "activation_energy_of_permeation": 0.03, "activation_energy_of_diffusion": 0.0}}, "log10_of_D_in_m²_per_s": {"25 °C": {"r²SCAN": -53.2, "PBEsol": -50.3, "RPBE": -50.2, "spread": 3.0}, "100 °C": {"r²SCAN": -43.9, "PBEsol": -41.6, "RPBE": -41.5, "spread": 2.4}, "400 °C": {"r²SCAN": -27.4, "PBEsol": -26.1, "RPBE": -26.0, "spread": 1.3}}, "log10_of_the_ideal_gas's_pressure_in_bar_that_half_fills_the_lowest_site": {"25 °C": {"r²SCAN": 113.7, "PBEsol": 108.7, "RPBE": 116.5, "spread": 7.8}, "100 °C": {"r²SCAN": 92.2, "PBEsol": 88.2, "RPBE": 94.4, "spread": 6.2}, "400 °C": {"r²SCAN": 54.0, "PBEsol": 51.8, "RPBE": 55.3, "spread": 3.5}}}, "methods_agree_on_the_sign_of": {"solution_energy": true, "activation_energy_of_permeation": true}, "methods'_spread_as_a_%_of_the_activation_energy_of_diffusion": 7, "by_cell": {"cell 1": {"search": "On the potential, 220 starts, 100 shakes of the lower sites and 417 rough paths gave sites at 93 places over 1 Å apart, and 73 saddles. No saddles were found to join 11 of the paths that were refined, which count by their highest points. In its further search for the lowest site, 500 starts had the guest in a host atom's place, and that atom in a hole beside it.", "solution_energy_eV": {"r²SCAN": 6.21, "PBEsol": 5.96, "RPBE": 6.41}, "activation_energy_of_permeation_eV": {"r²SCAN": 9.23, "PBEsol": 8.68, "RPBE": 9.16}, "activation_energy_of_diffusion_eV": {"r²SCAN": 3.02, "PBEsol": 2.72, "RPBE": 2.74}, "r²SCAN": {"lowest_site": {"neighbours_Å": "Ru 2.44, Ta 2.67, Ru 2.67, Ru 2.75, Ta 2.75, Ta 2.77", "charge_e": -0.24, "cell's_moment_μB": {"with_the_guest": 0.0, "glass_alone": 0.0}, "wavenumbers_per_cm": "148, 170, 228", "partial_volume_Å³": 22.0, "estimated_change_at_a_relaxed_volume_eV": -0.38, "host's_largest_move_Å": "Ru 1.53", "without_the_guest": "the glass relaxes to another state, at +0.72 eV on the searches' settings", "atoms_near": "Ru -1.31 -2.07 0.01; Ta -1.63 1.89 -0.96; Ru 1.72 1.79 -1.01; Ru -1.26 1.02 2.22; Ta 2.60 -0.88 -0.12; Ta 1.50 1.14 2.03; Ru 0.86 -2.38 -1.83; Ru -0.99 -0.73 -2.88; Ru -0.17 3.12 1.08"}, "highest_saddle": {"neighbours_Å": "Ta 2.51, Ta 2.60, Ru 2.66, Ta 2.80, Ru 2.93, Ta 3.19", "charge_e": -0.26, "cell's_moment_μB": {"with_the_guest": 0.0, "glass_alone": 0.0}, "wavenumbers_per_cm": "133, 194, 239", "partial_volume_Å³": 23.2, "estimated_change_at_a_relaxed_volume_eV": -0.42, "host's_largest_move_Å": "Ta 1.91", "without_the_guest": "the glass relaxes back", "atoms_near": "Ta 1.33 -1.25 1.72; Ta -1.69 0.93 1.73; Ru 0.08 -0.11 -2.66; Ta -0.58 -2.29 -1.51; Ru -2.54 0.69 -1.29; Ru 1.87 1.80 -1.71; Ru -0.05 3.15 0.44; Ta 2.59 -1.47 -1.13; Ta -0.91 2.50 -1.89; Ru 0.51 1.82 2.77; Ta 2.58 1.92 1.05"}, "total_energies_over_the_lowest_site's_on_the_searches'_settings_eV": {"an_even_sample_of_the_places": [["3 Ru, 6 Ta", 0.79], ["3 Ru, 4 Ta", 2.12], ["1 Ru, 6 Ta", 2.13], ["3 Ru, 4 Ta", 2.71], ["2 Ru, 5 Ta", 2.94], ["2 Ru, 3 Ta", 2.74], ["2 Ru, 5 Ta", 3.13], ["2 Ru, 3 Ta", 3.65], ["4 Ru, 3 Ta", 4.13], ["2 Ru, 5 Ta", 4.31]], "one_period_of_the_chain": [{"from": "2 Ru, 5 Ta", "site_eV": 3.13, "jump_Å": 0.5, "through": "2 Ru, 4 Ta", "converged_saddle_eV": 2.87}, {"from": "2 Ru, 4 Ta", "site_eV": 3.55, "jump_Å": 1.4, "through": "2 Ru, 4 Ta", "converged_saddle_eV": 2.49}, {"from": "2 Ru, 3 Ta", "site_eV": 2.97, "jump_Å": 1.7, "through": "2 Ru, 3 Ta", "top_eV": 3.11}, {"from": "3 Ru, 5 Ta", "site_eV": 1.85, "jump_Å": 3.0, "through": "3 Ru, 6 Ta", "converged_saddle_eV": 2.86}, {"from": "6 Ru, 3 Ta", "site_eV": 1.78, "jump_Å": 3.1, "through": "4 Ru, 3 Ta", "rough_path's_top_eV": 2.33}, {"from": "3 Ru, 4 Ta", "site_eV": 0.71, "jump_Å": 2.5, "through": "3 Ru, 3 Ta", "top_eV": 2.34}, {"from": "4 Ru, 3 Ta", "site_eV": 0.36, "jump_Å": 3.2, "through": "3 Ru, 3 Ta", "top_eV": 3.03}, {"from": "2 Ru, 5 Ta", "site_eV": 2.88, "jump_Å": 0.4, "through": "2 Ru, 5 Ta", "top_eV": 2.95}, {"from": "2 Ru, 5 Ta", "site_eV": 2.55, "jump_Å": 2.1, "through": "2 Ru, 5 Ta", "top_eV": 2.73}, {"from": "3 Ru, 6 Ta", "site_eV": 1.2, "jump_Å": 2.4, "through": "2 Ru, 5 Ta", "rough_path's_top_eV": 2.58}, {"from": "2 Ru, 6 Ta", "site_eV": 2.44, "jump_Å": 1.2, "through": "2 Ru, 5 Ta", "converged_saddle_eV": 2.71}]}}}, "cell 2": {"search": "On the potential, 220 starts, 100 shakes of the lower sites and 508 rough paths gave sites at 91 places over 1 Å apart, and 67 saddles. No saddles were found to join 15 of the paths that were refined, which count by their highest points. In its further search for the lowest site, 500 starts had the guest in a host atom's place, and that atom in a hole beside it.", "solution_energy_eV": {"r²SCAN": 6.4, "PBEsol": 6.07, "RPBE": 6.54}, "activation_energy_of_permeation_eV": {"r²SCAN": 9.0, "PBEsol": 8.51, "RPBE": 8.92}, "activation_energy_of_diffusion_eV": {"r²SCAN": 2.6, "PBEsol": 2.45, "RPBE": 2.39}, "r²SCAN": {"lowest_site": {"neighbours_Å": "Ta 2.55, Ru 2.63, Ta 2.64, Ta 2.76, Ru 2.89, Ta 2.90, Ta 3.24", "charge_e": -0.27, "cell's_moment_μB": {"with_the_guest": 0.0, "glass_alone": 0.0}, "wavenumbers_per_cm": "154, 186, 248", "partial_volume_Å³": 23.7, "estimated_change_at_a_relaxed_volume_eV": -0.45, "host's_largest_move_Å": "Ta 1.72", "without_the_guest": "the glass relaxes to another state, at +0.04 eV on the searches' settings", "atoms_near": "Ta -0.80 2.21 -1.00; Ru 1.68 -1.30 -1.57; Ta -1.19 -2.02 -1.21; Ta -2.48 -0.44 1.13; Ru 1.67 -2.07 1.13; Ta 1.58 0.40 2.40; Ru 1.20 2.60 1.30; Ta 2.55 1.23 -1.58"}, "highest_saddle": {"neighbours_Å": "Ru 2.32, Ta 2.34, Ru 2.39, Ta 2.70", "charge_e": -0.27, "cell's_moment_μB": {"with_the_guest": 0.0, "glass_alone": 0.0}, "wavenumbers_per_cm": "60i, 228, 370", "partial_volume_Å³": 25.4, "estimated_change_at_a_relaxed_volume_eV": -0.51, "host's_largest_move_Å": "Ru 1.53", "without_the_guest": "the glass relaxes to another state, at +0.08 eV on the searches' settings", "atoms_near": "Ru -0.74 -1.75 1.34; Ta -1.10 1.19 -1.68; Ru 2.05 -0.14 1.21; Ta 1.23 2.35 0.53; Ru 1.65 -2.14 -0.59; Ta -1.60 0.91 2.55; Ru 1.98 1.60 -1.86; Ru -1.67 -2.58 -1.18"}, "total_energies_over_the_lowest_site's_on_the_searches'_settings_eV": {"an_even_sample_of_the_places": [["5 Ru, 8 Ta", 1.16], ["2 Ru, 4 Ta", 1.36], ["2 Ru, 4 Ta", 2.37], ["2 Ru, 7 Ta", 1.75], ["6 Ta", 2.39], ["2 Ru, 4 Ta", 2.9], ["3 Ru, 3 Ta", 3.27], ["3 Ru, 4 Ta", 3.06], ["2 Ru, 3 Ta", 3.91], ["2 Ru, 3 Ta", 4.2]], "one_period_of_the_chain": [{"from": "2 Ru, 4 Ta", "site_eV": 1.36, "jump_Å": 3.3, "through": "2 Ru, 2 Ta", "converged_saddle_eV": 2.65}, {"from": "4 Ru, 3 Ta", "site_eV": 2.04, "jump_Å": 1.8, "through": "4 Ru, 3 Ta", "rough_path's_top_eV": 2.07}, {"from": "3 Ru, 4 Ta", "site_eV": 2.3, "jump_Å": 2.0, "through": "4 Ru, 3 Ta", "rough_path's_top_eV": 2.55}, {"from": "4 Ru, 2 Ta", "site_eV": 2.36, "jump_Å": 2.7, "through": "3 Ru, 2 Ta", "top_eV": 2.7}, {"from": "3 Ru, 4 Ta", "site_eV": 1.35, "jump_Å": 1.3, "saddle": "none on the potential"}, {"from": "2 Ru, 2 Ta", "site_eV": 2.35, "jump_Å": 0.9, "through": "3 Ru, 3 Ta", "top_eV": 2.28}, {"from": "2 Ru, 3 Ta", "site_eV": 2.3, "jump_Å": 2.2, "through": "3 Ru, 3 Ta", "top_eV": 2.82}, {"from": "3 Ru, 3 Ta", "site_eV": 2.1, "jump_Å": 0.4, "saddle": "none on the potential"}, {"from": "4 Ru, 3 Ta", "site_eV": 2.05, "jump_Å": 1.9, "through": "3 Ru, 2 Ta", "top_eV": 1.94}, {"from": "4 Ru, 2 Ta", "site_eV": 1.43, "jump_Å": 0.8, "saddle": "none on the potential"}, {"from": "4 Ru, 3 Ta", "site_eV": 1.72, "jump_Å": 0.8, "through": "4 Ru, 3 Ta", "top_eV": 2.43}, {"from": "4 Ru, 3 Ta", "site_eV": 2.37, "jump_Å": 1.7, "through": "4 Ru, 3 Ta", "top_eV": 2.34}, {"from": "3 Ru, 3 Ta", "site_eV": 1.95, "jump_Å": 3.2, "through": "3 Ru, 3 Ta", "rough_path's_top_eV": 2.63}, {"from": "2 Ru, 3 Ta", "site_eV": 2.21, "jump_Å": 0.4, "through": "3 Ru, 4 Ta", "top_eV": 2.22}, {"from": "3 Ru, 4 Ta", "site_eV": 2.04, "jump_Å": 0.9, "through": "3 Ru, 3 Ta", "top_eV": 2.02}, {"from": "4 Ru, 3 Ta", "site_eV": 1.78, "jump_Å": 1.3, "through": "4 Ru, 5 Ta", "rough_path's_top_eV": 2.24}, {"from": "2 Ru, 4 Ta", "site_eV": 1.92, "jump_Å": 0.3, "saddle": "none on the potential"}]}}}, "cell 3": {"search": "On the potential, 220 starts, 100 shakes of the lower sites and 310 rough paths gave sites at 94 places over 1 Å apart, and 52 saddles. No saddles were found to join 12 of the paths that were refined, which count by their highest points. In its further search for the lowest site, 500 starts had the guest in a host atom's place, and that atom in a hole beside it.", "solution_energy_eV": {"r²SCAN": 6.33, "PBEsol": 6.03, "RPBE": 6.49}, "activation_energy_of_permeation_eV": {"r²SCAN": 8.94, "PBEsol": 8.58, "RPBE": 9.05}, "activation_energy_of_diffusion_eV": {"r²SCAN": 2.6, "PBEsol": 2.55, "RPBE": 2.56}, "r²SCAN": {"lowest_site": {"neighbours_Å": "Ta 2.47, Ta 2.49, Ru 2.60, Ta 2.70, Ta 3.08", "charge_e": -0.28, "cell's_moment_μB": {"with_the_guest": 0.0, "glass_alone": 0.0}, "wavenumbers_per_cm": "139, 219, 299", "partial_volume_Å³": 23.6, "estimated_change_at_a_relaxed_volume_eV": -0.43, "host's_largest_move_Å": "Ta 1.11", "without_the_guest": "the glass relaxes back", "atoms_near": "Ta -0.20 1.92 -1.54; Ta -0.61 -2.41 -0.13; Ru 2.24 -1.04 0.81; Ta 0.68 0.52 2.56; Ta -2.94 0.51 0.77; Ru 1.34 2.71 0.89; Ta 2.65 -0.29 -1.82"}, "highest_saddle": {"neighbours_Å": "Ru 2.33, Ta 2.45, Ru 2.45, Ta 2.54, Ta 2.71, Ta 3.03", "charge_e": -0.33, "cell's_moment_μB": {"with_the_guest": 0.0, "glass_alone": 0.0}, "wavenumbers_per_cm": "144, 227, 313", "partial_volume_Å³": 24.6, "estimated_change_at_a_relaxed_volume_eV": -0.47, "host's_largest_move_Å": "Ru 0.98", "without_the_guest": "the glass relaxes back", "atoms_near": "Ru -0.63 -1.42 -1.73; Ta 0.18 1.88 1.56; Ru 0.99 -1.12 1.95; Ta 0.39 1.17 -2.22; Ta 2.68 0.38 -0.21; Ru -2.91 -0.25 -0.47; Ta -1.98 -2.14 0.82; Ru 2.57 -2.13 -0.43"}, "total_energies_over_the_lowest_site's_on_the_searches'_settings_eV": {"an_even_sample_of_the_places": [["1 Ru, 5 Ta", 1.4], ["2 Ru, 4 Ta", 1.92], ["3 Ru, 3 Ta", 2.24], ["3 Ru, 3 Ta", 1.96], ["3 Ru, 5 Ta", 1.99], ["2 Ru, 4 Ta", 2.09], ["2 Ru, 5 Ta", 3.07], ["3 Ru, 3 Ta", 2.94], ["1 Ru, 4 Ta", 3.32], ["2 Ru, 3 Ta", 4.45]], "one_period_of_the_chain": [{"from": "2 Ru, 3 Ta", "site_eV": 2.2, "jump_Å": 2.7, "through": "2 Ru, 4 Ta", "converged_saddle_eV": 2.37}, {"from": "1 Ru, 3 Ta", "site_eV": 1.95, "jump_Å": 3.4, "through": "3 Ru, 3 Ta", "top_eV": 2.35}, {"from": "4 Ru, 3 Ta", "site_eV": 1.14, "jump_Å": 4.1, "through": "3 Ru, 5 Ta", "top_eV": 1.92}, {"from": "4 Ta", "site_eV": 0.54, "jump_Å": 2.3, "through": "1 Ru, 4 Ta", "top_eV": 1.34}, {"from": "2 Ru, 4 Ta", "site_eV": 1.43, "jump_Å": 1.9, "through": "2 Ru, 3 Ta", "top_eV": 2.35}, {"from": "2 Ru, 3 Ta", "site_eV": 2.54, "jump_Å": 1.2, "through": "2 Ru, 3 Ta", "top_eV": 2.44}, {"from": "2 Ru, 3 Ta", "site_eV": 2.35, "jump_Å": 0.7, "through": "2 Ru, 3 Ta", "top_eV": 2.18}, {"from": "2 Ru, 4 Ta", "site_eV": 2.09, "jump_Å": 1.5, "through": "2 Ru, 5 Ta", "top_eV": 2.33}, {"from": "2 Ru, 4 Ta", "site_eV": 1.54, "jump_Å": 2.7, "through": "2 Ru, 2 Ta", "converged_saddle_eV": 1.91}, {"from": "3 Ru, 2 Ta", "site_eV": 2.39, "jump_Å": 0.9, "through": "4 Ru, 2 Ta", "top_eV": 2.46}, {"from": "2 Ru, 4 Ta", "site_eV": 2.49, "jump_Å": 1.6, "through": "3 Ru, 2 Ta", "top_eV": 2.4}, {"from": "3 Ru, 2 Ta", "site_eV": 1.99, "jump_Å": 1.1, "through": "3 Ru, 3 Ta", "top_eV": 2.41}, {"from": "3 Ru, 3 Ta", "site_eV": 2.16, "jump_Å": 1.8, "through": "3 Ru, 2 Ta", "top_eV": 2.18}]}}}}, "doubts": ["Some of these results are doubtful; see the notes after them."], "notes_on_the_results": {"doubts": ["In cell 1, at the lowest site one of the host's Ru atoms has moved 1.5 Å, to another place. The search can miss lower sites of that sort, and the way to this one wasn't calculated.", "In cell 2, at the lowest site one of the host's Ta atoms has moved 1.7 Å, to another place. The search can miss lower sites of that sort, and the way to this one wasn't calculated.", "In cell 3, a site of the chain moved over 1 Å from all its sites when DFT relaxed it, so the chain may not join there as it does on the potential."]}, "run_times": ["r²SCAN relaxation of the glass alone, in VASP, 3 runs (100 atoms): 565 to 875 s each on 16 vCPUs (AMD EPYC, Intel Xeon).", "a map of the guest's sites and hops on the learned potential PET-MAD-S 1.6, 3 runs (101 atoms): 3,327 to 5,699 s each on 32 vCPUs (AMD EPYC, Intel Xeon).", "r²SCAN single points, relaxations and vibrations at the guest's sites, in VASP, 5 runs (101 atoms): 651 to 2,595 s each on 32 vCPUs (AMD EPYC, Intel Xeon).", "final r²SCAN single point without spin, in VASP, 9 runs (100 to 101 atoms): 1,494 to 2,929 s each on 32 vCPUs (AMD EPYC, Intel Xeon).", "final r²SCAN single point with spin, in VASP, 3 runs (100 atoms): 2,612 to 4,327 s each on 32 vCPUs (AMD EPYC, Intel Xeon).", "r²SCAN single points with and without spin, in VASP, 6 runs (101 atoms): 577 to 1,015 s each on 16 vCPUs (AMD EPYC, Intel Xeon).", "final PBEsol single point without spin, in VASP, 9 runs (100 to 101 atoms): 404 to 965 s each on 32 vCPUs (AMD EPYC, Intel Xeon).", "final RPBE single point without spin, in VASP, 9 runs (100 to 101 atoms): 581 to 981 s each on 32 vCPUs (AMD EPYC, Intel Xeon).", "r²SCAN relaxation of the glass with its guest taken out, in VASP, 11 runs (100 atoms): 725 to 2,401 s each on 16 vCPUs (AMD EPYC, Intel Xeon).", "r²SCAN single points, saddles and vibrations along the guest's chains of hops, in VASP, 3 runs (101 atoms): 5,969 to 23,240 s each on 32 vCPUs (AMD EPYC).", "the guest in the host's atoms' places, on the learned potential PET-MAD-S 1.6, 3 runs (101 atoms): 651 to 997 s each on 32 vCPUs (AMD EPYC, Intel Xeon).", "r²SCAN single points of the guest's gas or crystal, in VASP (1 atoms): 42 s on 16 vCPUs (AMD EPYC).", "PBEsol single points of the guest's gas or crystal, in VASP (1 atoms): 31 s on 16 vCPUs (AMD EPYC).", "RPBE single points of the guest's gas or crystal, in VASP (1 atoms): 34 s on 16 vCPUs (AMD EPYC)."]}